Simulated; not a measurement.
{"fragment": "AlH(CH3CH(CH3)O)", "formula": "AlC3H8O", "face": "γ-TiAl(110)", "about": "Part of a network of reactions for the thermal atomic layer deposition of TiAl on itself. The slab was cut from the crystal at rev-vdW-DF2's lattice (a = 2.808, c = 4.064 Å), and is 8.4 Å thick, with its lowest 57% of atoms held and Al outermost. Its indices are those of the usual four-atom cell, whose a is √2 times that one. In rev-vdW-DF2 it had the lowest surface energy, by only 1 to 3%, of 8 endings of 5 low-index faces that aren't polar, each in its smallest cell, at chemical potentials midway between those of the film's equilibria with its two neighbouring solids. In rev-vdW-DF2's tests of this slab with Cl, CO and an adatom, a finer k-mesh than the energies' moved an energy of adsorption by up to 0.02 eV (1.3%), a wider cell (where the site was the same) by 0.02 eV (1.4%), and more held layers by 0.09 eV (6.0%), where the percentages are of those energies' mean size. The film is taken to be this form of the crystal, though it may grow in another, or be amorphous. The clean slab has no moment in rev-vdW-DF2, but r²SCAN+rVV10 has a magnetic state that is 5 meV an atom lower, which isn't used.", "method": "Plane-wave PAW DFT. rev-vdW-DF2 made the structures and vibrations, from starts that learned potentials proposed, and r²SCAN+rVV10, optB88-vdW and RPBE are single points on those structures. optB88-vdW is close kin to rev-vdW-DF2, so their agreement shows little, and RPBE has no dispersion, so it binds large fragments too weakly. A star marks what is adsorbed. Each fragment is alone in its cell on a clean face, where a film that grows is crowded and rough. Energies are electronic, with no zero-point energy unless they say so. The slab is Al48Ti36, with its lowest 48 atoms held, in a cell of 1.37 nm² by 27.5 Å, with a dipole correction. Its k-mesh is 2×2 shifted for structures and 3×3 for energies, which are extrapolated from a Gaussian smearing of 0.2 eV. Each energy had a search for lower electronic states. rev-vdW-DF2's also tested for a magnet, and the other methods have spin only where it found one. Free molecules and solids were relaxed in rev-vdW-DF2 too, in cells and meshes of their own, and each method has one cutoff for them and the slab. Atoms count as bonded within 1.22 times the sum of their covalent radii plus 0.1 Å, and hollows of different stacking aren't told apart. Wavenumbers are with the slab held still, so by the reduced mass the stretch of a bond to one of its atoms is too low, by up to about half where that atom is much the lighter.", "search": "The learned potential PET-MAD relaxed 112 starts, which were made by docking it at random sites. It then tried 96 changes to the lowest. Another learned potential relaxed 144 more starts. DFT relaxed 5 of the proposed structures.", "known_errors": ["Against 9 binding energies of H, O and small molecules on Ru, Rh and Ir, derived from measurements, the mean absolute error was 0.33 eV (29% of the mean size) in rev-vdW-DF2, 0.49 (43%) in r²SCAN+rVV10, 0.33 (29%) in optB88-vdW and 0.29 (25%) in RPBE. In rev-vdW-DF2, all of them were too strong. RPBE's error is mostly that of NH₃ and two alkanes, which it binds too weakly or not at all. In rev-vdW-DF2, 7 differences between them of over 0.2 eV (0.61 on average) were 25% off, and 100% had the right sign. So rev-vdW-DF2 missed our pass mark (0.2 eV and 25%, with differences under 50% off and 85% right in sign). Trends between faces are barely tested. No measured case had a halogen, a precursor or a large ligand, or was on Mo or a compound.", "In all 26 whole reactions that were checked against tabulated enthalpies (of metal halides, carbonyls and RuO₄), all four methods put the way from the gaseous precursor to the film too far uphill, by a mean 1.6 to 1.9 eV a molecule (47% to 57% of the mean size). Their spread doesn't show this error, and how it's shared among the steps is unknown.", "A random 75 early fragments were searched again, about three times as hard and from another seed. In rev-vdW-DF2 that found a state over 0.1 eV lower (3% of a mean formation energy) in 6 of them, by at most 0.8 eV. The larger ones among them had had about 50 to 65 starts on PET-MAD, where later ones have 112."], "first_starts_that_became_something_else_on_PET-MAD": {"Al(CH3CH(CH3)O)* + H*": 23}, "formation_energy_eV": {"reaction": "Al(solid) + 3 CH4(g) + H2O(g) → AlH(CH3CH(CH3)O)* + 3 H2(g)", "rev-vdW-DF2": -0.06, "r²SCAN+rVV10": 0.06, "optB88-vdW": -0.29, "RPBE": 1.21, "range": "1.50 eV, 370% of their mean size (0.35 eV without RPBE)", "signs": "differ"}, "in_rev-vdW-DF2": {"bonded": "Al to 4 Al and 1 Ti; O to 1 Al", "bonds_to_the_slab_Å": {"Al1–Ti(s)": [2.67], "Al1–Al(s)": [2.78, 2.87, 2.89, 2.99], "O12–Al(s)": [1.88]}, "own_bonds_Å": {"C2–C6": 1.52, "C6–C8": 1.52, "Al1–O12": 1.87, "C6–O12": 1.46, "Al1–H13": 1.61}, "bader_charge_e": -0.56, "bader_charges_e": {"Al1": 1.11, "C2": 0.03, "C6": 0.46, "C8": 0.02, "O12": -1.47}, "work_function_eV": {"clean": 4.29, "with_it": 3.99}, "d_band_centre_of_the_bonded_atoms_when_clean_eV": 1.13, "largest_move_of_a_slab_atom_Å": 0.23, "structure_Å": "Al1 0.00 0.00 1.37; C2 -1.11 -2.85 3.54; H3 -1.31 -3.16 4.58; H4 -0.02 -2.78 3.41; H5 -1.49 -3.65 2.87; C6 -1.79 -1.53 3.25; H7 -1.39 -0.75 3.93; C8 -3.30 -1.59 3.37; H9 -3.59 -1.86 4.40; H10 -3.72 -2.35 2.69; H11 -3.76 -0.62 3.12; O12 -1.43 -1.08 1.90; H13 0.59 0.52 2.78; Ti(s) 0.05 0.07 -1.29; Al(s) -2.09 -1.38 0.16; Al(s) 2.18 -1.32 0.00; Al(s) -2.01 1.49 -0.04; Al(s) 2.20 1.46 -0.03"}, "run_times": ["a search for a fragment's poses with the learned potential PET-MAD (97 atoms): 777 s on 16 vCPUs (AMD EPYC).", "relaxations with a learned potential, and not DFT (97 atoms): 28 s on one shared H100.", "rev-vdW-DF2 relaxation of a slab, 6 runs (84 to 97 atoms): 24 to 429 s each on 16 vCPUs (AMD EPYC, Intel Xeon).", "rev-vdW-DF2 single point on a slab, with a search for lower electronic states, 3 runs (84 to 97 atoms): 22 to 819 s each on 16 vCPUs (AMD EPYC, Intel Xeon).", "r²SCAN+rVV10 single point on a slab, with a search for lower electronic states, 2 runs (84 to 97 atoms): 122 to 139 s each on 16 vCPUs (AMD EPYC).", "optB88-vdW single point on a slab, with a search for lower electronic states, 2 runs (84 to 97 atoms): 37 to 107 s each on 16 vCPUs (AMD EPYC).", "RPBE single point on a slab, with a search for lower electronic states, 2 runs (84 to 97 atoms): 27 to 47 s each on 16 vCPUs (AMD EPYC).", "rev-vdW-DF2 force constants of an adsorbate by finite differences in the DFT code, 3 runs (97 atoms): 688 to 1,557 s each on 16 vCPUs (AMD EPYC, Intel Xeon)."]}